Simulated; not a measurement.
{"formula": "YHfCu4", "space_group": "P4/mmm", "property": "orbital make-up of the electronic states", "method": {"name": "r²SCAN, with Löwdin's projections of the states", "program": "our DFT code", "known_error": "In our tests on 61 crystals, our DFT code and VASP agreed within 0.05 eV on a centre and 1 point on a share nine times in ten, but another choice of orbitals often changes a share by 10 to 60% of itself, and typically moves a centre by 0.1 eV, or by 0.3 for an early metal's d and 0.7 for a metal's p."}, "notes": ["Our DFT code projects the states on free atoms' orbitals, made orthogonal by Löwdin's method, and our own script averages over energy, so counts and shares are approximate.", "A shell's centre is the mean energy of the middle 80% of its filled states, over all its element's atoms, and its marks are the means around their 10% and 90% points. Its count includes its share of the bonds, so a formally empty shell has one too.", "Energies are from the Fermi level, and states are counted down to −12 eV, or −17 for Y 4d and Hf 5d. A shell may have gaps between its marks, so its centre is a mean and needn't be a level. Weight in a distant band can pull a mark far out, and the centre too.", "Densities of states are of both spins, and are converged to about 5%, except beside narrow peaks and in dips. Those at the Fermi level are averaged over about 0.1 eV, so beside a steep edge they take in its tail.", "The rest of the states lies in shells that aren't named, such as most elements' outer s, or in no orbital, as between the atoms. Most metals' empty p shells aren't projected on, so their neighbours' counts and shares take in part of that weight.", "The d shell of Y is wide enough to take in part of the neighbours' states, so its weight in the filled states and at the Fermi level can be too high.", "These states are calculated without spin–orbit coupling, which would split Hf 5d."], "structure": {"cell": {"a": 3.351, "c": 8.598}, "sites": [["Y", "1a", 0, 0, 0], ["Hf", "1d", 0.5, 0.5, 0.5], ["Cu", "2g", 0, 0, 0.336], ["Cu", "2h", 0.5, 0.5, 0.1949]], "relaxed_in": "r²SCAN", "starting_structure": "a calculated one from the Open Quantum Materials Database"}, "values": {"filled_shells": {"Y 4d": {"electrons_per_atom": 2.4, "centre_eV": -2.34, "lower_mark_eV": -4.8, "upper_mark_eV": -0.5}, "Hf 5d": {"electrons_per_atom": 3.3, "centre_eV": -2.78, "lower_mark_eV": -5.2, "upper_mark_eV": -0.4}, "Cu 3d": {"electrons_per_atom": 9.7, "centre_eV": -3.46, "lower_mark_eV": -4.4, "upper_mark_eV": -2.7}}, "states_at_the_fermi_level_per_eV_per_atom": 0.37, "mean_states_per_eV_per_atom_in_ranges_from_the_fermi_level": {"−1.5 to 0 eV": 0.44, "−0.3 to 0 eV": 0.39, "0 to 0.3 eV": 0.37, "0 to 1.5 eV": 0.51}, "shares_at_the_fermi_level_percent": {"Hf 5d": 50, "Y 4d": 15, "Cu 3d": 13, "the rest": 22}, "states_at_the_fermi_level_per_eV_per_atom_of_its_element": {"Y 4d": 0.34, "Hf 5d": 1.09, "Cu 3d": 0.071}}, "ground_state": {"method": "r²SCAN", "program": "our DFT code", "energy_above_hull_meV_per_atom": 85, "magnetic_order": "none"}, "notes_on_the_results": {"notes": ["Within 1.5 eV of the Fermi level the density of states, per eV and atom and averaged over about 0.1 eV, is highest (0.92) at +1.35 eV. Within 1.5 eV of the Fermi level it is lowest (0.19) at +0.30 eV."]}, "run_times": {"this_property": ["Our DFT code, r²SCAN single point with density of states (6 atoms, 484 k-points, 3,200-point k-mesh for the density of states): 77 s on 4 vCPUs (Intel Xeon)."]}}